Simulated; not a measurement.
{"formula": "Fr3Ce(PO4)2", "space_group": "P-3m1", "property": "orbital make-up of the electronic states", "method": {"name": "r²SCAN+U (U = 1 eV on Ce), with Löwdin's projections of the states", "program": "dft", "known_error": "We haven't tested it with a U on an f shell, and without a U another choice of orbitals often changes a share by 10 to 60% of itself, and typically moves a centre by 0.1 eV, or by 0.3 for an early metal's d and 0.7 for a metal's p."}, "notes": ["The DFT code projects the states on free atoms' orbitals, made orthogonal by Löwdin's method, and our own script averages over energy, so counts and shares are approximate.", "A shell's centre is the mean energy of the middle 80% of its filled states, over all its element's atoms, and its marks are the means around their 10% and 90% points. Its count includes its share of the bonds, so a formally empty shell has one too.", "What a shell has below the lowest energy that is counted, as in the 2s bands of N, O and F, is left out, so its count can be short.", "Energies are from the valence-band top, and states are counted down to −12 eV. A shell may have gaps between its marks, so its centre is a mean and needn't be a level. Weight in a distant band can pull a mark far out, and the centre too.", "The U lowers the filled states of the shell that it acts on and raises the empty ones, so these figures depend on its size.", "The shares of the highest filled and the lowest empty state are means over any states that are degenerate with them. Those within 0.3 eV can differ, since a flatter band nearby can outweigh that state.", "The rest of the states lies in shells that aren't named, such as most elements' outer s, or in no orbital, as between the atoms. Most metals' empty p shells aren't projected on, so their neighbours' counts and shares take in part of that weight.", "The d shell of Ce is wide enough to take in part of the neighbours' states, so its weight in the filled states can be too high.", "These states are calculated without spin–orbit coupling, which would split Ce 4f.", "The remaining notes are on the crystal's structure and ground state.", "Nearly all the compounds of Fr from which the hull is built are copies of like elements' compounds, so a missing competing phase is likelier than usual.", "In our tests on UO₂, CeO₂ and CeF₃, the gap in r²SCAN+U was about 1 to 3 eV too narrow (against the measured gaps in Chen and Kaltsoyannis, J. Phys. Chem. C 126, 11426, 2022; Lukens et al., Chemical Science, 2023; and Itoh et al., Journal of Luminescence, 2009).", "r²SCAN+U can choose the wrong magnetic order, or give one to a crystal that really has none."], "caution": "The crystal's structure or ground state is in some doubt; see the notes after the results.", "structure": {"cell": {"a": 5.982, "c": 8.738}, "sites": [["Fr", "1a", 0, 0, 0], ["Fr", "2d", "1/3", "2/3", 0.2324], ["Ce", "1b", 0, 0, 0.5], ["P", "2d", "1/3", "2/3", 0.7119], ["O", "2d", "1/3", "2/3", 0.8864], ["O", "6i", 0.192, 0.808, 0.6513]], "relaxed_in": "r²SCAN+U (U = 1 eV on Ce)", "starting_structure": "a guess, made by putting other elements into another crystal's structure, with its cell estimated from like compounds, by learned potentials and a fit to DFT's volumes"}, "values": {"filled_shells": {"Ce 5d": {"electrons_per_atom": 1.2, "centre_eV": -5.78, "lower_mark_eV": -9.2, "upper_mark_eV": -2.9}, "Ce 4f": {"electrons_per_atom": 1.2, "centre_eV": -0.27, "lower_mark_eV": -4.0, "upper_mark_eV": 0.0}, "P 3p": {"electrons_per_atom": 1.1, "centre_eV": -6.8, "lower_mark_eV": -8.1, "upper_mark_eV": -4.9}, "O 2p": {"electrons_per_atom": 5.0, "centre_eV": -4.42, "lower_mark_eV": -7.8, "upper_mark_eV": -2.5}}, "shares_within_0.3_eV_of_the_valence_band_top_percent": {"Ce 4f": 100}, "shares_within_0.3_eV_of_the_conduction_band_bottom_percent": {"Ce 4f": 96, "O 2p": 2, "the rest": 2}, "shares_of_the_highest_filled_state_percent": {"Ce 4f": 100}, "shares_of_the_lowest_empty_state_percent": {"Ce 4f": 96, "the rest": 3}, "other_spins_edge_below_the_valence_band_top_eV": 2.27, "other_spins_edge_above_the_conduction_band_bottom_eV": 0.56, "top_and_bottom_have_opposite_spins": false}, "ground_state": {"method": "r²SCAN+U", "program": "dft", "energy_above_hull_meV_per_atom": 0, "magnetic_order": "ferromagnetic", "kind_of_order_is_decided_in_this_method": false}, "notes_on_the_results": {"notes": ["The remaining notes are on the crystal's structure and ground state.", "The magnetic order is undecided, since the lowest states are too close to rank with confidence.", "The electrons with a U may settle in several states, and this is the lowest that a search found in this cell."]}, "run_times": {"this_property": ["r²SCAN+U single point with density of states (14 atoms, 75 k-points, 847-point k-mesh for the density of states, spin-polarised): 65 s on 16 vCPUs (Intel Xeon)."]}}